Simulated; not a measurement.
{"formula": "MoPt", "space_group": "Pmma", "property": "Bader charges", "method": {"name": "r²SCAN, with Bader's analysis of the density", "program": "our DFT code", "known_error": "In our tests on over 100 crystals, our DFT code's and VASP's mean charges of an element differed by 0.01 e in the median, and by about 0.3 e at most, in perchlorates, where our DFT code's match a calculation with all the electrons."}, "notes": ["A Bader charge is not an oxidation state: in a salt it's usually smaller, and in an alloy it also counts how the atoms share the space.", "Our own script averages the atoms' charges, and gives any maximum of the density on a bond between two like atoms of a non-metal or metalloid to those atoms.", "Electrons between the atoms, as in an electride, count as an atom's unless the density has a maximum there.", "The values leave out spin–orbit coupling."], "values": {"mean_charges_e": {"Mo": 0.84, "Pt": -0.84}, "mean_basin_volumes_Å3": {"Mo": 13.1, "Pt": 17.2}}, "structure": {"cell": {"a": 4.476, "b": 2.729, "c": 4.952}, "sites": [["Mo", "2e", 0.25, 0, 0.1623], ["Pt", "2f", 0.25, 0.5, 0.6632]], "relaxed_in": "r²SCAN", "starting_structure": "a calculated one from the Materials Project"}, "ground_state": {"method": "r²SCAN", "program": "our DFT code", "energy_above_hull_meV_per_atom": 0, "magnetic_order": "none"}, "run_times": {"this_property": ["Our DFT code, r²SCAN single point with Bader charges (4 atoms, 3,520 k-points): 27 s on 4 vCPUs (AMD EPYC)."]}}